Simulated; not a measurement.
{"formula": "HoIrSi3", "space_group": "I4mm", "property": "Bader charges", "method": {"name": "r²SCAN, with Bader's analysis of the density", "program": "our DFT code", "known_error": "In our tests on ten compounds of lanthanides with 4f in the core, our DFT code's charge on the lanthanide was 0.03 to 0.08 e higher than VASP's, and no other element's differed by more."}, "notes": ["Sites are numbered by element in the order of the structure's list, and are given only where an element's atoms differ by 0.05 e or more.", "A Bader charge is not an oxidation state: in a salt it's usually smaller, and in an alloy it also counts how the atoms share the space.", "Our own script averages the atoms' charges, and gives any maximum of the density on a bond between two like atoms of a non-metal or metalloid to those atoms.", "Electrons between the atoms, as in an electride, count as an atom's unless the density has a maximum there.", "The values leave out spin–orbit coupling.", "The remaining notes are on the crystal's structure and ground state.", "Ho is calculated as trivalent, with its 4f electrons held in the core, so their moment and levels are left out. Its PAW file is pslibrary's, regenerated with an added f projector that was set by agreement with VASP.", "The ground state's values with spin–orbit coupling are our DFT code's without it, plus the changes that VASP finds in r²SCAN, since our DFT code can't add it with our PAW files that hold 4f electrons in the core."], "values": {"mean_charges_e": {"Ho": 1.7, "Ir": -2.76, "Si": 0.35}, "charges_of_unlike_sites_e": {"Si1": -0.18, "Si2": 0.62}, "mean_basin_volumes_Å3": {"Ho": 15.7, "Ir": 26.4, "Si": 14.1}}, "structure": {"cell": {"a": 4.156, "c": 9.771}, "sites": [["Ho", "2a", 0, 0, 0], ["Ir", "2a", 0, 0, 0.3451], ["Si", "2a", 0, 0, 0.5821], ["Si", "4b", 0, 0.5, 0.232]], "relaxed_in": "r²SCAN", "starting_structure": "a calculated one from the Materials Project"}, "ground_state": {"method": "r²SCAN", "program": "our DFT code", "energy_above_hull_meV_per_atom": 15, "magnetic_order_without_4f_moments": "none"}, "run_times": {"this_property": ["Our DFT code, r²SCAN single point with Bader charges (5 atoms, 1,125 k-points): 23 s on 4 vCPUs (AMD EPYC)."]}}